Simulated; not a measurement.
{"formula": "CaNiIrP2", "space_group": "I-4m2", "property": "Bader charges", "method": {"name": "r²SCAN, with Bader's analysis of the density", "program": "our DFT code", "known_error": "In our tests on over 100 crystals, our DFT code's and VASP's mean charges of an element differed by 0.01 e in the median, and by about 0.3 e at most, in perchlorates, where our DFT code's match a calculation with all the electrons."}, "notes": ["A Bader charge is not an oxidation state: in a salt it's usually smaller, and in an alloy it also counts how the atoms share the space.", "Our own script averages the atoms' charges, and gives any maximum of the density on a bond between two like atoms of a non-metal or metalloid to those atoms.", "Electrons between the atoms, as in an electride, count as an atom's unless the density has a maximum there.", "The values leave out spin–orbit coupling."], "structure": {"cell": {"a": 3.97, "c": 9.558}, "sites": [["Ca", "2a", 0, 0, 0], ["Ni", "2c", 0, 0.5, 0.25], ["Ir", "2d", 0, 0.5, 0.75], ["P", "4e", 0, 0, 0.3799]], "relaxed_in": "r²SCAN", "starting_structure": "a calculated one from the Alexandria database"}, "values": {"mean_charges_e": {"Ca": 1.38, "Ni": 0.14, "Ir": -0.63, "P": -0.45}, "mean_basin_volumes_Å3": {"Ca": 12.0, "Ni": 11.8, "Ir": 19.1, "P": 16.2}}, "ground_state": {"method": "r²SCAN", "program": "our DFT code", "energy_above_hull_meV_per_atom": 122, "magnetic_order": "none"}, "run_times": {"this_property": ["Our DFT code, r²SCAN single point with Bader charges (5 atoms, 1,200 k-points): 23 s on 4 vCPUs (Intel Xeon)."]}}